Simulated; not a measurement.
{"formula": "C36H30Cl6Te3", "space_group": "R-3", "property": "orbital make-up of the electronic states", "method": {"name": "r²SCAN+rVV10, with Löwdin's projections of the states", "program": "our DFT code", "known_error": "In our tests on 61 crystals, our DFT code and VASP agreed within 0.05 eV on a centre and 1 point on a share nine times in ten, but another choice of orbitals often changes a share by 10 to 60% of itself, and typically moves a centre by 0.1 eV, or by 0.3 for an early metal's d and 0.7 for a metal's p."}, "notes": ["Our DFT code projects the states on free atoms' orbitals, made orthogonal by Löwdin's method, and our own script averages over energy, so counts and shares are approximate.", "A shell's centre is the mean energy of the middle 80% of its filled states, over all its element's atoms, and its marks are the means around their 10% and 90% points. Its count includes its share of the bonds, so a formally empty shell has one too.", "Energies are from the valence-band top, and states are counted down to −12 eV, or −17 for C 2p, Te 5s, Te 5p and Cl 3p. A shell may have gaps between its marks, so its centre is a mean and needn't be a level. Weight in a distant band can pull a mark far out, and the centre too.", "The shares of the highest filled and the lowest empty state are means over any states that are degenerate with them. Those within 0.3 eV can differ, since a flatter band nearby can outweigh that state.", "The rest of the states lies in shells that aren't named, such as most elements' outer s, or in no orbital, as between the atoms.", "These states are calculated without spin–orbit coupling, which would split Te 5p.", "The remaining notes are on the crystal's structure and ground state.", "In a crystal of molecules, the gap in r²SCAN+rVV10 was typically 35 to 45% narrower than by G₀W₀ in our tests.", "With spin–orbit coupling a gap in r²SCAN+rVV10 is usually too narrow, so it needn't be nearer the real one than the gap without."], "caution": "The crystal's structure or ground state is in some doubt; see the notes after the results.", "structure": {"cell": {"a": 14.14, "c": 15.69}, "sites": [["C", "18f", 0.0053, 0.3935, 0.0894], ["C", "18f", 0.0228, 0.7191, 0.6415], ["C", "18f", 0.0241, 0.1406, 0.3429], ["C", "18f", 0.0382, 0.813, 0.6824], ["C", "18f", 0.0509, 0.5025, 0.1127], ["C", "18f", 0.0849, 0.8971, 0.4063], ["H", "18f", -0.0013, 0.7329, 0.2115], ["H", "18f", 0, 0.8476, 0.4246], ["H", "18f", 0.0131, 0.5263, 0.1619], ["H", "18f", 0.0167, 0.2782, 0.0067], ["H", "18f", 0.0979, 0.8483, 0.7332], ["Te", "3a", 0, 0, 0], ["Te", "6c", 0, 0, 0.2757], ["Cl", "18f", 0.0843, 0.1699, 0.9044]], "relaxed_in": "r²SCAN+rVV10", "starting_structure": "a measured one from the Crystallography Open Database"}, "values": {"filled_shells": {"C 2p": {"electrons_per_atom": 3.1, "centre_eV": null, "lower_mark_eV": null, "upper_mark_eV": -0.8}, "H 1s": {"electrons_per_atom": 0.7, "centre_eV": -5.37, "lower_mark_eV": -9.4, "upper_mark_eV": -2.7}, "Te 5s": {"electrons_per_atom": 1.8, "centre_eV": -10.51, "lower_mark_eV": -15.0, "upper_mark_eV": -2.0}, "Te 5p": {"electrons_per_atom": 3.0, "centre_eV": null, "lower_mark_eV": null, "upper_mark_eV": -1.5}, "Cl 3p": {"electrons_per_atom": 5.5, "centre_eV": -1.64, "lower_mark_eV": -3.9, "upper_mark_eV": -0.7}}, "shares_within_0.3_eV_of_the_valence_band_top_percent": {"Cl 3p": 64, "C 2p": 18, "Te 5s": 14, "Te 5p": 3, "the rest": 1}, "shares_within_0.3_eV_of_the_conduction_band_bottom_percent": {"Te 5p": 47, "Cl 3p": 29, "C 2p": 12, "H 1s": 2, "the rest": 10}, "shares_of_the_highest_filled_state_percent": {"Cl 3p": 80, "Te 5s": 17, "C 2p": 2, "the rest": 1}, "shares_of_the_lowest_empty_state_percent": {"Te 5p": 50, "Cl 3p": 32, "C 2p": 5, "H 1s": 3, "the rest": 11}}, "ground_state": {"method": "r²SCAN+rVV10", "program": "our DFT code", "energy_above_hull_meV_per_atom": 170, "magnetic_order": "none"}, "notes_on_the_results": {"notes": ["Part of C 2p lies far down, among the s bands, which pull its lower mark down to −11.1 eV, and can pull its centre too, which comes out at −4.70 eV, so neither is given as a value.", "Part of Te 5p lies far down, among the s bands, which pull its lower mark down to −10.7 eV, and can pull its centre too, which comes out at −4.03 eV, so neither is given as a value.", "The remaining notes are on the crystal's structure and ground state.", "The ground state's band edges weren't searched for again with spin–orbit coupling, so its gap with that may be too wide."]}, "run_times": {"this_property": ["Our DFT code, r²SCAN+rVV10 single point with density of states (75 atoms, 3×3×3 k-mesh, 6×6×6 k-mesh for the density of states): 2.2 min on 16 vCPUs (Intel Xeon)."]}}